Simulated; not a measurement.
{"step": "AlI4* → AlI3* + I*", "face": "η₂-CuAl(001)", "about": "Part of a network of reactions for the thermal atomic layer deposition of CuAl on itself. The slab was cut from the crystal at rev-vdW-DF2's lattice (a = 12.064, b = 4.085, c = 6.914 Å), and is 11.3 Å thick, with its lowest 70% of atoms held and Al and Cu outermost. That cell is monoclinic, with β = 124.9°. In rev-vdW-DF2 it had the lowest surface energy of 43 endings of 6 low-index faces that aren't polar, each in its smallest cell, at chemical potentials midway between those of the film's equilibria with its two neighbouring solids. In rev-vdW-DF2's tests of this slab with Cl, CO and an adatom, a finer k-mesh than the energies' moved an energy of adsorption by up to 0.02 eV (1.6%), a wider cell (where the site was the same) by 0.01 eV (1.1%), and more held layers by 0.05 eV (3.6%), where the percentages are of those energies' mean size. The film is taken to be this form of the crystal, though it may grow in another, or be amorphous.", "method": "Plane-wave PAW DFT in our DFT code. rev-vdW-DF2 made the structures and vibrations, from starts that learned potentials proposed, and r²SCAN+rVV10, optB88-vdW and RPBE are single points on those structures. optB88-vdW is close kin to rev-vdW-DF2, so their agreement shows little, and RPBE has no dispersion, so it binds large fragments too weakly. A star marks what is adsorbed. Each fragment is alone in its cell on a clean face, where a film that grows is crowded and rough. Energies are electronic, with no zero-point energy unless they say so. The slab is Al60Cu55, with its lowest 80 atoms held, in a cell of 1.23 nm² by 27.5 Å, with a dipole correction. Its k-mesh is 2×2 shifted for structures and 3×3 shifted for energies, which are extrapolated from a Gaussian smearing of 0.2 eV. Each energy had a search for lower electronic states. rev-vdW-DF2's also tested for a magnet, and the other methods have spin only where it found one. Wavenumbers are with the slab held still, so by the reduced mass the stretch of a bond to one of its atoms is too low, by up to about half where that atom is much the lighter. Reactants and products are each at their lowest found, and apart, from runs that aren't among those timed here. For a metal complex that any cycle doses, a whole silane, H2, O2, O3 and N2O, that is only among the forms in which it lands from the gas. Atoms count as bonded within 1.22 times the sum of their covalent radii plus 0.1 Å, and hollows of different stacking aren't told apart.", "search": "The learned potential PET-MAD began 18 scans and 40 guesses with the bonds half made, and refined the lowest, which it also tried at 24 other places. Another learned potential climbed from 32 copies of the lowest tops. DFT tried 1 of the lowest paths, and a lower one may exist. Moves between sites and conformers are taken to be faster than the step. One calculator jumped between all these structures, which is the likely cause of any warning on its trajectory's energy.", "known_errors": ["Against 15 barriers of small molecules on Ru, Rh, Ir and NiAl, derived from measurements (three are those of functionals that match molecular beams, one of them RPBE), the mean absolute error was 0.41 eV (46% of the mean size) in rev-vdW-DF2, 0.50 (55%) in r²SCAN+rVV10, 0.35 (39%) in optB88-vdW and 0.16 (18%) in RPBE. On average rev-vdW-DF2 put the 7 from the gas 0.56 eV (77%) too low, the 5 splittings on the surface 0.29 eV (31%) too low and the 3 recombinations 0.28 eV (22%) too high. In rev-vdW-DF2, 29 differences between them of over 0.2 eV (0.87 on average) were 58% off, and 86% had the right sign. So rev-vdW-DF2 missed our pass mark (0.2 eV and 25%, with differences under 50% off and 85% right in sign). RPBE met it. Trends between faces are barely tested. No measured case had a halogen, a precursor or a large ligand, or was on Mo or a silicide.", "In all 26 whole reactions that were checked against tabulated enthalpies (of metal halides, carbonyls and RuO₄), all four methods put the way from the gaseous precursor to the film too far uphill, by a mean 1.6 to 1.9 eV a molecule (47% to 57% of the mean size). Their spread doesn't show this error, and how it's shared among the steps is unknown.", "A random 162 steps were searched again on PET-MAD alone, about three times as hard and from another seed. In rev-vdW-DF2 its top was over 0.1 eV lower (about 14% of a typical barrier) in 24, and that much higher in 11. Only 10 of the lower ones were converged saddles that lead to the products, and those were at most 0.5 eV lower.", "As a test of the program alone, VASP made r²SCAN+rVV10 single points on the same structures for 1099 steps of smaller fragments without spin. Its barriers differed from our DFT code's by a mean 0.004 eV (0.6% of their mean size), and by at most 0.03."], "outcome": "The top is a saddle that was converged on DFT's forces, with a negative curvature along its mode. DFT relaxations from its two sides gave the structures before and after it. Those could stop at 0.05 eV/Å, so either may be a shelf and no true minimum.", "top_above_the_reactants_eV": {"rev-vdW-DF2": 0.03, "r²SCAN+rVV10": 0.03, "optB88-vdW": 0.03, "RPBE": 0.03, "range": "0.00 eV, of values near zero (0.00 eV without RPBE)"}, "reaction_energy_eV": {"rev-vdW-DF2": -0.1, "r²SCAN+rVV10": -0.15, "optB88-vdW": -0.11, "RPBE": -0.34, "range": "0.24 eV, 137% of their mean size (0.05 eV without RPBE)", "signs": "agree"}, "rates": {"about": "By transition-state theory, at kT/h over the highest in free energy of the top and the two sides, with no tunnelling, diffusion or count of equivalent paths. Where two fragments meet, a constant is per site, and is to be multiplied by both coverages. The adsorbate's atoms vibrate harmonically on a rigid slab, with imaginary modes and those under 50 cm⁻¹ raised to that, which understates the entropy of what is loosely bound.", "°C": [200, 300, 400], "forward": {"rev-vdW-DF2_zero_point_change_to_the_top_eV": 0.0, "rev-vdW-DF2_prefactor_over_the_top_at_300_°C_per_s": "1.3e+12", "log10_rate_constant_per_s": {"rev-vdW-DF2": [11.7, 11.8, 11.8], "r²SCAN+rVV10": [11.8, 11.9, 11.9], "optB88-vdW": [11.8, 11.9, 11.9], "RPBE": [11.8, 11.9, 11.9], "range": [0.1, 0.1, 0.1], "range_without_RPBE": [0.1, 0.1, 0.1]}}, "backward": {"rev-vdW-DF2_zero_point_change_to_the_top_eV": -0.01, "rev-vdW-DF2_prefactor_over_the_top_at_300_°C_per_s": "1.8e+12", "log10_rate_constant_per_s": {"rev-vdW-DF2": [10.9, 11.1, 11.3], "r²SCAN+rVV10": [10.5, 10.8, 11.0], "optB88-vdW": [10.9, 11.1, 11.3], "RPBE": [8.4, 9.1, 9.6], "range": [2.5, 2.0, 1.7], "range_without_RPBE": [0.4, 0.3, 0.3]}}}, "in_rev-vdW-DF2": {"apart": {"AlI4*": "Al to 1 Cu; I to 1 Al (×4)", "AlI3*": "Al to 1 Cu; I to 1 Al (×2)", "I*": "I to 2 Al"}, "along_the_path": {"before": {"eV_against_the_top_on_the_structures_mesh": -0.03, "parting_Al1–I3_Å": 2.94, "bonded": "Al to 1 Cu; I to 1 Al (×4)"}, "top": {"eV_against_the_top_on_the_structures_mesh": 0.0, "parting_Al1–I3_Å": 3.58, "bonded": "Al to 2 Al and 1 Cu; I to 1 Al (×4)"}, "after": {"eV_against_the_top_on_the_structures_mesh": -0.08, "parting_Al1–I3_Å": 4.62, "bonded": "Al to 1 Al and 1 Cu; I to 1 Al (×3); I to 2 Al"}}, "at_the_top": {"bonds_to_the_slab_Å": {"Al1–Cu(s)": [2.33], "Al1–Al(s)": [3.07, 3.17], "I2–Al(s)": [2.81], "I3–Al(s)": [2.62], "I4–Al(s)": [2.78], "I5–Al(s)": [2.79]}, "own_bonds_Å": {"Al1–I2": 2.79, "Al1–I4": 2.77, "Al1–I5": 2.82}, "bader_charge_e": -1.27, "bader_charges_e": {"Al1": 1.53, "I2": -0.7, "I3": -0.7, "I4": -0.71, "I5": -0.69}, "work_function_eV": {"clean": 4.09, "with_it": 4.63}, "d_band_centre_of_the_bonded_atoms_when_clean_eV": -3.45, "largest_move_of_a_slab_atom_Å": 0.3, "wavenumbers_cm-1": "17i 22 29 32 38 52 60 68 74 79 100 115 178 216 287", "structure_Å": "Al1 0.00 0.00 2.14; I2 0.98 -2.51 2.87; I3 3.39 1.05 2.63; I4 -2.61 -0.72 2.73; I5 -0.34 2.69 2.91; Al(s) -2.23 -0.12 0.04; Cu(s) 0.26 0.11 -0.17; Al(s) -0.75 2.37 0.17; Al(s) 1.26 -2.16 0.09; Al(s) 2.72 0.34 0.19"}}, "run_times": ["a search for a fragment's poses with the learned potential PET-MAD (120 atoms): 1,097 s on 16 vCPUs (Intel Xeon).", "a search for a step's saddles with the learned potential PET-MAD (120 atoms): 904 s on 16 vCPUs (Intel Xeon).", "rev-vdW-DF2 search for a saddle and its ends in our DFT code, with the learned potential PET-MAD choosing the steps (120 atoms): 511 s on 16 vCPUs (AMD EPYC).", "rev-vdW-DF2 relaxation of a slab in our DFT code (115 atoms): 109 s on 16 vCPUs (Intel Xeon).", "rev-vdW-DF2 single point on a slab in our DFT code, with a search for lower electronic states, 3 runs (115 to 120 atoms): 61 to 696 s each on 16 vCPUs (Intel Xeon).", "r²SCAN+rVV10 single point on a slab in our DFT code, with a search for lower electronic states, 2 runs (115 to 120 atoms): 171 to 232 s each on 16 vCPUs (AMD EPYC).", "optB88-vdW single point on a slab in our DFT code, with a search for lower electronic states, 2 runs (115 to 120 atoms): 105 to 266 s each on 16 vCPUs (Intel Xeon).", "RPBE single point on a slab in our DFT code, with a search for lower electronic states, 2 runs (115 to 120 atoms): 43 to 70 s each on 16 vCPUs (AMD EPYC).", "searches for saddles and their ends with a learned potential, and not DFT (120 atoms): 18 s on one shared H100.", "rev-vdW-DF2 force constants of an adsorbate by finite differences in our DFT code (120 atoms): 783 s on 16 vCPUs (AMD EPYC)."]}